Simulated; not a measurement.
{"formula": "Sr2VF7", "space_group": "P2_1/c", "property": "magnetic ground state among collinear orders", "method": {"name": "r²SCAN+U (U = 1 eV on V)", "program": "dft", "known_error": "On oxides and halides with a U in our tests, it told rightly whether a magnet has a net moment or is an antiferromagnet in 158 of 184, missed measured ordered moments by 0.3 μB on average, and gave an order to 10 of 11 that really have none. Its competing phases and elements may have used any of our builds. Put on one zero, their energies agreed within 0.13 meV per atom in nine of ten, but about one magnetic run in fifty ended in another state."}, "notes": ["The moments are spins alone, and a site's is that within a sphere whose radius is about 0.4 of its atom's shortest bond.", "In our tests on five chlorides and bromides, the gap in r²SCAN with a U was up to 1.5 eV too narrow. We have tested no fluoride, whose gap may be several eV too narrow."], "caution": "Some of these results are doubtful; see the notes after them.", "structure": {"cell": {"a": 5.375, "b": 12.08, "c": 8.149, "beta": 90.5}, "sites": [["Sr", "4e", 0.2368, 0.0609, 0.3206], ["Sr", "4e", 0.2353, 0.7187, 0.4499], ["V", "4e", 0.2815, 0.126, 0.7807], ["F", "4e", 0.0215, 0.1056, 0.594], ["F", "4e", 0.0223, 0.248, 0.3009], ["F", "4e", 0.1935, 0.1311, 0.0174], ["F", "4e", 0.2071, 0.5363, 0.2831], ["F", "4e", 0.4002, 0.5739, 0.6274], ["F", "4e", 0.4854, 0.2328, 0.2928], ["F", "4e", 0.4877, 0.1062, 0.5765]], "relaxed_in": "r²SCAN+U (U = 1 eV on V)", "starting_structure": "a guess, made by putting other elements into another crystal's structure, and relaxing or resizing it with learned potentials"}, "values": {"magnetic_order": "ferromagnetic", "kind_of_order_is_decided_in_this_method": false, "net_moment_μB_per_formula_unit": 2.0, "magnetisation_T": 0.18, "site_moments_μB": {"V": 1.56}, "list_of_orders": [{"order": "parallel spins", "energy_meV_per_magnetic_atom": 0}, {"order": "spins opposed in half of the V–V pairs at 5.06 Å and all at 5.24 Å", "energy_meV_per_magnetic_atom": 0.0}, {"order": "spins opposed in none of the V–V pairs at 5.06 Å and all at 5.24 Å", "energy_meV_per_magnetic_atom": 0.0}, {"order": "spins opposed in half of the V–V pairs at 5.06 Å and half at 5.24 Å", "energy_meV_per_magnetic_atom": 0.0}, {"order": "spins opposed in all of the V–V pairs at 5.06 Å and none at 5.24 Å", "energy_meV_per_magnetic_atom": 0.1}]}, "ground_state": {"method": "r²SCAN+U", "program": "dft", "energy_above_hull_meV_per_atom": 0}, "notes_on_the_results": {"notes": ["By their coarse meshes of k-points, the list's energies can be several meV off.", "The lowest orders that were compared lie within 1 meV per magnetic atom of each other, so in this method the crystal would order only below about 10 K, if at all, unless other pairs of spins couple more strongly.", "The magnetic order is undecided, since the lowest states are too close to rank with confidence. One of them has opposed spins and no net moment, and the values are for another.", "This is the lowest state found from 14 collinear starts. The list's distances and energies, per V, are from rougher runs with fewer k-points, on the structure relaxed from parallel spins. The gap depends on the order: in r²SCAN+U and on the same k-points, another state, with opposed spins and no net moment, has a gap that is 0.08 eV wider. The list leaves out further states, from 0.0 up.", "The electrons with a U may settle in several states, and this is the lowest that a search found in this cell."]}}